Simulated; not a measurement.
{"formula": "La4GeAsI2", "space_group": "P2/m", "property": "plasma frequency and Fermi velocity", "method": {"name": "r²SCAN+rVV10", "program": "The DFT code and BoltzTraP2 26.3.1", "known_error": "In our tests on 28 metals, its plasma frequencies missed the measured ones by 13% in the median and were mostly too high, most of all in the magnets Fe and FeSn, at 1.7 and 2.6 times the measured."}, "notes": ["BoltzTraP2 interpolated the bands from 1640 irreducible k-points. The sums over the Fermi surface are at 300 K, without spin–orbit coupling. The plasma frequency is Drude's, unscreened. All electrons are taken to have one mean free path λ, which isn't calculated. Correlations that make electrons heavier are left out."], "structure": {"cell": {"a": 7.643, "b": 4.412, "c": 8.139, "beta": 108.23}, "sites": [["La", "2m", 0.2652, 0, 0.7982], ["La", "2n", 0.2335, 0.5, 0.2031], ["Ge", "1a", 0, 0, 0], ["As", "1e", 0.5, 0.5, 0], ["I", "1f", 0, 0.5, 0.5], ["I", "1g", 0.5, 0, 0.5]], "relaxed_in": "r²SCAN+rVV10", "starting_structure": "a calculated one from the Alexandria database"}, "values": {"plasma_frequency_eV": 2.79, "rms_fermi_velocity_1e5_m_per_s": 4.53, "resistivity_times_mean_free_path_1e-16_ohm_m2": 31.0, "lowest_plasma_frequency_eV": 1.77, "highest_plasma_frequency_eV": 3.28, "resistivity_times_mean_free_path_along_best_axis_1e-16_ohm_m2": 23.4, "resistivity_times_mean_free_path_along_worst_axis_1e-16_ohm_m2": 67.3}, "ground_state": {"method": "r²SCAN+rVV10", "program": "dft", "energy_above_hull_meV_per_atom": 1, "magnetic_order": "none"}, "notes_on_the_results": {"notes": ["The plasma frequency is 3.28 eV along a, 3.09 along b and 1.77 normal to the ab plane, with a root mean square of 2.79. On their own k-mesh, these sums have 0.47 states per eV and atom at the Fermi level.", "The resistivity times λ is 23.4 × 10⁻¹⁶ Ω m² along a, 25.6 along b and 67.3 normal to the ab plane, with a harmonic mean of 31.0."]}, "run_times": {"this_property": ["r²SCAN+rVV10 single point with band energies, 7 runs (8 atoms, 168 k-points): from 16 s (bands at 88 k-points) to 60 s (bands at 1,640 k-points) on 16 vCPUs (Intel Xeon), summing to 3.8 min.", "BoltzTraP2, band interpolation and Boltzmann transport, 4 runs (8 atoms, 4 bands): from 2 s (88 irreducible k-points) to 11 s (1,640 irreducible k-points) on 4 vCPUs (Intel Xeon), summing to 19 s.", "Together these used 62 vCPU-minutes."]}}